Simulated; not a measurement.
{"formula": "Cs3BaPb2Br9", "space_group": "P-3m1", "property": "band gap", "method": {"name": "HSE06, without phonons or spin–orbit coupling, but for the values that name the coupling", "program": "dft", "known_error": "In our tests on ten halides of Tl or Pb, HSE06 without spin–orbit coupling missed the measured gap by 0.3 eV on average, either way."}, "notes": ["The change that spin–orbit coupling makes to the gap is from HSE06 made self-consistent with it.", "In our tests on five halides of Tl or Pb, HSE06's gap with the coupling was 0.4 to 1.0 eV narrower than the measured one."], "structure": {"cell": {"a": 8.325, "c": 10.876}, "sites": [["Cs", "1a", 0, 0, 0], ["Cs", "2d", "1/3", "2/3", 0.2714], ["Ba", "1b", 0, 0, 0.5], ["Pb", "2d", "1/3", "2/3", 0.8359], ["Br", "3e", 0.5, 0, 0], ["Br", "6i", 0.1633, 0.8367, 0.689]], "relaxed_in": "r²SCAN+rVV10", "starting_structure": "a calculated one from the Alexandria database"}, "values": {"band_gap_eV": 3.66, "gap_type": "direct", "valence_top_at": "Γ", "conduction_bottom_at": "Γ", "least_direct_gap_eV": 3.66, "band_gap_with_spin_orbit_eV": 2.72, "least_direct_gap_with_spin_orbit_eV": 2.72}, "ground_state": {"method": "r²SCAN+rVV10", "program": "dft", "energy_above_hull_meV_per_atom": 72, "band_gap_eV": 3.3, "band_gap_with_spin_orbit_eV": 2.37, "magnetic_order": "none"}, "run_times": {"this_property": ["HSE06 single point with band energies (15 atoms, 9 k-points, bands at 2 k-points): 34 s on 16 vCPUs (Intel Xeon).", "HSE06 single point (15 atoms, 9 k-points): 14 s on 16 vCPUs (Intel Xeon).", "HSE06+SOC single point (15 atoms, 9 k-points): 82 s on 16 vCPUs (Intel Xeon).", "Together these used 35 vCPU-minutes."]}}